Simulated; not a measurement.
{"formula": "Tl3LaNp2Se6", "space_group": "C2/m", "property": "effective masses", "method": {"name": "r²SCAN+rVV10 without spin–orbit coupling or phonons, as the bare bands' conductivity masses, averaged over each edge's carriers at 300 K", "program": "The DFT code and BoltzTraP2 26.3.1", "known_error": "We have no test on magnets or on f bands, whose masses depend strongly on the functional."}, "notes": ["A carrier's mass is the harmonic mean over directions.", "The distance to the next band is the least at one k-point, among the states within 0.1 eV of the edge.", "A density-of-states mass is that of one band with both spins which would hold as many carriers.", "The moments are held in their order, which a real crystal may have lost at 300 K. Another order, even of nearly the same energy, can halve or double a heavy mass.", "In reality an actinide's 5f bands are much changed by spin–orbit coupling and by correlation, which are left out, so the figures for any edge that is made of them are only a rough guide.", "Coordinates of k are in the reciprocal axes of the conventional cell.", "The remaining notes are on the crystal's structure and ground state.", "A partly filled 5f shell has several states in r²SCAN, and a calculation can end in one that is up to 0.1 eV per atom above the lowest, with another gap and another ranking of the magnetic orders.", "The ground state's moments on neptunium are the spins alone, without the orbital moments that spin–orbit coupling brings. The real moments on neptunium, and their order, may be quite different, or they may vanish.", "r²SCAN puts the filled 5f levels of neptunium too high and the empty ones too low, so the real gap may be much wider than r²SCAN's.", "With spin–orbit coupling a gap in r²SCAN+rVV10 is usually too narrow, so it needn't be nearer the real one than the gap without.", "r²SCAN+rVV10 can choose the wrong magnetic order, or give one to a crystal that really has none."], "caution": "Some of these results are doubtful; see the notes after them.", "values": {"electron_mass_mₑ": 0.64, "electron_masses_by_direction_mₑ": {"along a": 0.42, "along b": 0.52, "normal to the ab plane": 2.6}, "electron_density_of_states_mass_mₑ": 1.4, "effective_density_of_conduction_states_at_300_K_per_cm3": 4.3e+19, "conduction_bottom_at": "zone-boundary point k = (0.5, 0.5, −0.5)", "distance_to_the_next_conduction_band_of_its_spin_eV": 0.04, "distance_to_the_conduction_bottom_of_the_other_spin_eV": 0.25, "hole_mass_mₑ": 1.2, "hole_masses_by_direction_mₑ": {"along a": 0.82, "along b": 0.86, "normal to the ab plane": 15}, "hole_density_of_states_mass_mₑ": 1.5, "effective_density_of_valence_states_at_300_K_per_cm3": 4.5e+19, "valence_top_at": "zone-boundary point k = (0, 0, 0.5)", "distance_to_the_next_valence_band_of_its_spin_eV": 0.01, "distance_to_the_valence_top_of_the_other_spin_eV": 0.71}, "structure": {"cell": {"a": 7.461, "b": 12.922, "c": 8.012, "beta": 108.08}, "sites": [["Tl", "2a", 0, 0, 0], ["Tl", "4g", 0, 0.3343, 0], ["La", "2d", 0, 0.5, 0.5], ["Np", "4h", 0, 0.1668, 0.5], ["Se", "4i", 0.2306, 0, 0.7104], ["Se", "8j", 0.2406, 0.3303, 0.7123]], "relaxed_in": "r²SCAN+rVV10", "starting_structure": "a calculated one from the Alexandria database"}, "ground_state": {"method": "r²SCAN+rVV10", "program": "dft", "energy_above_hull_meV_per_atom": 0, "magnetic_order": "ferromagnetic", "kind_of_order_is_decided_in_this_method": false}, "notes_on_the_results": {"notes": ["A check of the slopes at some points suggests that the interpolation makes the holes about 8% too heavy.", "The remaining notes are on the crystal's structure and ground state.", "The magnetic order is undecided, since the lowest states are too close to rank with confidence.", "The gap depends on the order: in r²SCAN+rVV10 and on the same k-points, another state, with opposed spins and no net moment, has a gap that is 0.08 eV wider."]}, "run_times": {"this_property": ["r²SCAN+rVV10 single point with band energies, 6 runs (12 atoms, 128 k-points, spin-polarised): from 2.1 min (bands at 166 k-points) to 3.5 min (bands at 257 k-points) on 16 vCPUs (Intel Xeon), summing to 17 min.", "BoltzTraP2, band interpolation and Boltzmann transport (12 atoms, 12 bands, 720 irreducible k-points): 32 s on 4 vCPUs (Intel Xeon).", "Together these used 4.6 vCPU-hours."]}}